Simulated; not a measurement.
{"formula": "Cs2Hg6S7", "space_group": "P4_2nm", "property": "electric field gradients and quadrupole couplings", "method": {"name": "r²SCAN+rVV10", "program": "dft", "known_error": "These runs use's own PAW data, which differ from the ground state's."}, "notes": ["The gradients are for atoms at rest. Vzz is the tensor's principal value of largest size. A coupling is the size of eQVzz/h, for the isotope's tabulated quadrupole moment Q (Stone, IAEA, INDC(NDS)-0833, 2021). A site's number counts its element's sites in the structure's order.", "Spin–orbit coupling is left out, which can move the gradients at and beside Hg. In our tests it moved some heavy elements' by next to nothing, and Bi's in Bi₂Se₃ by over half.", "The remaining notes are on the crystal's structure and ground state.", "Without spin–orbit coupling, a narrow gap in r²SCAN+rVV10 of a compound of Sb, Te, Hg or Tl can be too wide as well as too narrow."], "caution": "Some of these results are doubtful; see the notes after them.", "values": {"sites": {"Cs": {"Vzz_1e21_V_per_m2": 3.3, "asymmetry": 0.01, "isotope": "133Cs", "quadrupole_coupling_size_MHz": 0.274, "highest_NQR_line_MHz": 0.059}, "Hg1": {"Vzz_1e21_V_per_m2": -63.1, "asymmetry": 0.3, "Vzz_axis": "towards a neighbouring S", "isotope": "201Hg", "quadrupole_coupling_size_MHz": 591, "highest_NQR_line_MHz": 300}, "Hg2": {"Vzz_1e21_V_per_m2": 27.1, "asymmetry": 0.46, "Vzz_axis": "at right angles to c (towards a neighbouring S)", "isotope": "201Hg", "quadrupole_coupling_size_MHz": 253, "highest_NQR_line_MHz": 131}, "S1": {"Vzz_1e21_V_per_m2": -14.6, "asymmetry": 0.64, "isotope": "33S", "quadrupole_coupling_size_MHz": 24.5, "highest_NQR_line_MHz": 13.1}, "S2": {"Vzz_1e21_V_per_m2": -11.2, "asymmetry": 0.81, "isotope": "33S", "quadrupole_coupling_size_MHz": 18.8, "highest_NQR_line_MHz": 10.4}, "S3": {"Vzz_1e21_V_per_m2": -7.34, "asymmetry": 0.19, "isotope": "33S", "quadrupole_coupling_size_MHz": 12.3, "highest_NQR_line_MHz": 6.19}}}, "structure": {"cell": {"a": 14.006, "c": 4.173}, "sites": [["Cs", "4c", 0.1694, 0.1694, 0], ["Hg", "4c", 0.4014, 0.4014, 0.1083], ["Hg", "8d", 0.0749, 0.652, 0.0085], ["S", "2a", 0, 0, 0.284], ["S", "4c", 0.3163, 0.3163, 0.5061], ["S", "8d", 0.0205, 0.3062, 0.5077]], "relaxed_in": "r²SCAN+rVV10", "starting_structure": "a measured one from the Crystallography Open Database"}, "ground_state": {"method": "r²SCAN+rVV10", "program": "dft", "energy_above_hull_meV_per_atom": 5, "magnetic_order": "none"}, "notes_on_the_results": {"notes": ["We haven't compared a gradient at Hg1 and Hg2 with measurement, so the known error doesn't cover it.", "Where the asymmetry is near 1, Vzz's sign and axis say little."]}, "run_times": {"this_property": ["r²SCAN+rVV10 single point with electric field gradients (30 atoms, 81 k-points): 1.8 min on 4 vCPUs (Intel Xeon)."]}}